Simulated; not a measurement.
{"film": "amorphous In–Ga oxide (In:Ga = 3:1)", "defect": "an oxygen vacancy", "method": "Plane-wave PAW DFT in VASP 6.6.1, with the potentials In_d, Ga_d_GW, Zn, O and H, at 450 eV, in a periodic amorphous cell of about 72 metal atoms, made self-consistent at the one k-point (¼, ¼, ¼). Each run begins with a rough one in PBEsol, which in a charged cell gives a BRMIX warning, as it starts from neutral atoms. Every run is a single point at a structure that r²SCAN relaxed in our DFT code, in a cell that a learned potential had quenched. A defect's structure is a minimum from a search about one site. It needn't be the lowest there, nor its charge the stable one. The cell has one defect for about 100 O, and a uniform background cancels any charge. Its O are matched to the perfect film's by the least movement, which also names any vacant site, and a distance from the defect is from the nearest of that site and its H. The O K edge is the absorption of X-rays by one O's 1s electron, in the dipole approximation, as the mean of three polarisations. The cell is made self-consistent, without spin, with a whole 1s electron or half of one taken from that O and from the cell, in the meta-GGA r²SCAN or LAK. With that density held, the empty levels are found at four special k-points. A line's energy is its level, plus the cost in total energy of the whole hole in the same functional, plus one constant for each method, which puts crystalline ZnO's highest peak at 537.6 eV, the median of seven published spectra, which span 1.1 eV. Lines are Gaussians, 1 eV wide at half height, and there are no vibrations or excitations of a second electron. Everything is for 528 to 548 eV. The edge is where the cross-section first reaches 0.25 Mb, the mean energy is weighted by it, and a peak is a maximum that stands out by 3% of the highest. An initial-state shift is the depth of r²SCAN's 1s level with no hole, less the mean in the perfect cell. For that, the levels of the half of the atoms that lie furthest from the defect are aligned with the perfect cell's. The O is the hydroxyl's, or at a vacancy the one within 4 Å whose level the vacancy changes most, up or down. It's compared with the O at the same site of the perfect film. A film's spectrum would be the mean over all its O. In, Ga and Zn count as bonded to O within 2.65, 2.35 and 2.5 Å, and to H within 2.45, 2.2 and 2.25, and H to O within 1.3. Sites with no such form, which can be most of them, give no value. Two sites that lead to one form count once, and a quantity is over those that have it in all its methods.", "film's_making": "The film is modelled by 8 cubic, periodic and stoichiometric cells of 180 atoms, with no surface and no hydrogen of their own. A learned potential cooled each from a melt, at 10 K/ps from 1,900 to 700 K, at no pressure. r²SCAN relaxed the cells to zero pressure, though a cube keeps a shear stress of about 1 GPa, and aged them: it put a vacancy (neutral, and +2) or a proton at each O, or a hydride beside each metal atom, relaxed, undid that and relaxed again, and kept any form that was over 0.04 eV lower with no O–O or metal–metal bond. A wider search can still find lower ones. A sputtered or ALD film isn't made so, and its structure may differ.", "known_errors": "At three sites in r²SCAN with a whole hole, a 3×3×3 mesh in place of the four k-points changed the cross-section by 1% on average, and moved the edge and peaks by at most 0.1 eV, though a faint peak can come or go. No larger cell was tried, and no second code has repeated a spectrum.", "lab_check": "Six measured peaks of crystalline β-Ga₂O₃, In₂O₃ and Mg(OH)₂ were compared with our nearest ones. On the scale that we had fixed beforehand, from the highest peaks of ZnO and MgO, r²SCAN's with a whole hole were 1.0 eV off on average, or 30% of the peaks' spacing, which misses our bar of 15%. That matched different peaks of MgO, so after seeing the spectra we set the scale here on ZnO alone. On it the miss is 0.5 eV (15%) with a whole hole in either functional, which is no fresh test. Half a hole does as well on the oxides, but gives no separate first peak in the hydroxide. The heights weren't checked, and we found no measured spectrum of a film like these or of a defect.", "summary_of": "O K edges", "density_g/cm³": 6.51, "cells": 8, "the change from the perfect film in the edge of the most changed O within 4 Å at charge +2, in eV": {"values": 35, "how_many_of_those_are_of_a_form_that": {"leaves a lasting rearrangement of the film": 14, "lies over another that a wider search found at its site": 8, "relaxes to another structure in HSE06": 2}, "mean": {"r²SCAN, whole hole": -0.14, "r²SCAN, half a hole": -0.17, "LAK, whole hole": -0.18}, "standard_deviation": {"r²SCAN, whole hole": 0.32, "r²SCAN, half a hole": 0.31, "LAK, whole hole": 0.33}, "least": {"r²SCAN, whole hole": -0.77, "r²SCAN, half a hole": -0.84, "LAK, whole hole": -0.8}, "most": {"r²SCAN, whole hole": 0.62, "r²SCAN, half a hole": 0.53, "LAK, whole hole": 0.61}, "mean_by_the_atom's_neighbours,_or_for_a_hydroxyl's_H_by_its_O's": {"In2Ga (7 values)": {"r²SCAN, whole hole": -0.25, "r²SCAN, half a hole": -0.27, "LAK, whole hole": -0.3}, "In2Ga2 (6 values)": {"r²SCAN, whole hole": 0.0, "r²SCAN, half a hole": -0.05, "LAK, whole hole": -0.02}, "In3 (6 values)": {"r²SCAN, whole hole": -0.45, "r²SCAN, half a hole": -0.5, "LAK, whole hole": -0.48}, "In3Ga (6 values)": {"r²SCAN, whole hole": 0.01, "r²SCAN, half a hole": -0.04, "LAK, whole hole": -0.02}, "In4 (8 values)": {"r²SCAN, whole hole": -0.13, "r²SCAN, half a hole": -0.13, "LAK, whole hole": -0.18}}}, "the change from the perfect film in the edge of the most changed O within 4 Å at charge 0, in eV": {"values": 28, "how_many_of_those_are_of_a_form_that": {"is shallow in r²SCAN, and may ionise in a larger cell": 12, "leaves a lasting rearrangement of the film": 2, "relaxes to another structure in HSE06": 2}, "mean": {"r²SCAN, whole hole": -0.31, "r²SCAN, half a hole": -0.43, "LAK, whole hole": -0.33}, "standard_deviation": {"r²SCAN, half a hole": 0.37, "LAK, whole hole": 0.35}, "least": {"r²SCAN, whole hole": -0.88, "r²SCAN, half a hole": -1.16, "LAK, whole hole": -0.92}, "most": {"r²SCAN, whole hole": 0.65, "r²SCAN, half a hole": 0.55, "LAK, whole hole": 0.64}, "mean_by_the_atom's_neighbours,_or_for_a_hydroxyl's_H_by_its_O's": {"In2Ga (10 values)": {"r²SCAN, whole hole": -0.31, "r²SCAN, half a hole": -0.37, "LAK, whole hole": -0.32}, "In2Ga2 (3 values)": {"r²SCAN, whole hole": -0.51, "r²SCAN, half a hole": -0.71, "LAK, whole hole": -0.54}, "In3 (4 values)": {"r²SCAN, whole hole": -0.38, "r²SCAN, half a hole": -0.55}, "In3Ga (3 values)": {"r²SCAN, whole hole": -0.07, "r²SCAN, half a hole": -0.23, "LAK, whole hole": -0.08}, "In4 (5 values)": {"r²SCAN, whole hole": -0.4, "r²SCAN, half a hole": -0.52, "LAK, whole hole": -0.43}, "InGa2 (3 values)": {"r²SCAN, whole hole": -0.14, "r²SCAN, half a hole": -0.21, "LAK, whole hole": -0.13}}}, "the change from the perfect film in the mean energy of the most changed O within 4 Å at charge +2, in eV": {"values": 35, "how_many_of_those_are_of_a_form_that": {"leaves a lasting rearrangement of the film": 14, "lies over another that a wider search found at its site": 8, "relaxes to another structure in HSE06": 2}, "mean": {"r²SCAN, whole hole": -0.1, "r²SCAN, half a hole": -0.15, "LAK, whole hole": -0.11}, "standard_deviation": {"r²SCAN, whole hole": 0.26, "r²SCAN, half a hole": 0.27, "LAK, whole hole": 0.25}, "least": {"r²SCAN, whole hole": -0.66, "r²SCAN, half a hole": -0.81, "LAK, whole hole": -0.67}, "most": {"r²SCAN, whole hole": 0.5, "r²SCAN, half a hole": 0.41, "LAK, whole hole": 0.49}, "mean_by_the_atom's_neighbours,_or_for_a_hydroxyl's_H_by_its_O's": {"In2Ga (7 values)": {"r²SCAN, whole hole": 0.02, "r²SCAN, half a hole": -0.02, "LAK, whole hole": 0.0}, "In2Ga2 (6 values)": {"r²SCAN, whole hole": -0.18, "r²SCAN, half a hole": -0.24, "LAK, whole hole": -0.19}, "In3 (6 values)": {"r²SCAN, whole hole": 0.06, "r²SCAN, half a hole": 0.0, "LAK, whole hole": 0.05}, "In3Ga (6 values)": {"r²SCAN, whole hole": -0.25, "r²SCAN, half a hole": -0.28, "LAK, whole hole": -0.24}, "In4 (8 values)": {"r²SCAN, whole hole": -0.2, "r²SCAN, half a hole": -0.27, "LAK, whole hole": -0.21}}}, "the change from the perfect film in the mean energy of the most changed O within 4 Å at charge 0, in eV": {"values": 28, "how_many_of_those_are_of_a_form_that": {"is shallow in r²SCAN, and may ionise in a larger cell": 12, "leaves a lasting rearrangement of the film": 2, "relaxes to another structure in HSE06": 2}, "mean": {"r²SCAN, whole hole": -0.05, "r²SCAN, half a hole": -0.15, "LAK, whole hole": -0.05}, "standard_deviation": {"r²SCAN, whole hole": 0.16, "r²SCAN, half a hole": 0.18, "LAK, whole hole": 0.16}, "least": {"r²SCAN, whole hole": -0.46, "r²SCAN, half a hole": -0.45, "LAK, whole hole": -0.45}, "mean_by_the_atom's_neighbours,_or_for_a_hydroxyl's_H_by_its_O's": {"In2Ga (10 values)": {"r²SCAN, whole hole": -0.05, "r²SCAN, half a hole": -0.13, "LAK, whole hole": -0.05}, "In2Ga2 (3 values)": {"r²SCAN, whole hole": -0.08, "r²SCAN, half a hole": -0.25, "LAK, whole hole": -0.09}, "In3 (4 values)": {"r²SCAN, whole hole": 0.01, "r²SCAN, half a hole": -0.08, "LAK, whole hole": 0.01}, "In3Ga (3 values)": {"r²SCAN, whole hole": -0.05, "r²SCAN, half a hole": -0.14, "LAK, whole hole": -0.04}, "In4 (5 values)": {"r²SCAN, whole hole": -0.12, "r²SCAN, half a hole": -0.26, "LAK, whole hole": -0.12}, "InGa2 (3 values)": {"r²SCAN, whole hole": 0.01, "r²SCAN, half a hole": -0.04, "LAK, whole hole": 0.02}}}, "the edge of the most changed O within 4 Å at charge +2, in eV": {"values": 35, "how_many_of_those_are_of_a_form_that": {"leaves a lasting rearrangement of the film": 14, "lies over another that a wider search found at its site": 8, "relaxes to another structure in HSE06": 2}, "mean": {"r²SCAN, whole hole": 531.68, "r²SCAN, half a hole": 531.54, "LAK, whole hole": 531.6}, "standard_deviation": {"r²SCAN, whole hole": 0.46, "r²SCAN, half a hole": 0.48, "LAK, whole hole": 0.47}, "least": {"r²SCAN, whole hole": 530.75, "r²SCAN, half a hole": 530.55, "LAK, whole hole": 530.57}, "most": {"r²SCAN, whole hole": 532.6, "r²SCAN, half a hole": 532.52, "LAK, whole hole": 532.54}, "mean_by_the_atom's_neighbours,_or_for_a_hydroxyl's_H_by_its_O's": {"In2Ga (7 values)": {"r²SCAN, whole hole": 531.78, "r²SCAN, half a hole": 531.66, "LAK, whole hole": 531.71}, "In2Ga2 (6 values)": {"r²SCAN, whole hole": 532.21, "r²SCAN, half a hole": 532.1, "LAK, whole hole": 532.14}, "In3 (6 values)": {"r²SCAN, whole hole": 531.05, "r²SCAN, half a hole": 530.89, "LAK, whole hole": 530.96}, "In3Ga (6 values)": {"r²SCAN, whole hole": 531.88, "r²SCAN, half a hole": 531.73, "LAK, whole hole": 531.83}, "In4 (8 values)": {"r²SCAN, whole hole": 531.42, "r²SCAN, half a hole": 531.26, "LAK, whole hole": 531.33}}}, "the edge of the most changed O within 4 Å at charge 0, in eV": {"values": 28, "how_many_of_those_are_of_a_form_that": {"is shallow in r²SCAN, and may ionise in a larger cell": 12, "leaves a lasting rearrangement of the film": 2, "relaxes to another structure in HSE06": 2}, "mean": {"r²SCAN, whole hole": 531.4, "r²SCAN, half a hole": 531.19, "LAK, whole hole": 531.37}, "standard_deviation": {"r²SCAN, whole hole": 0.48, "r²SCAN, half a hole": 0.53, "LAK, whole hole": 0.5}, "least": {"r²SCAN, whole hole": 529.87, "r²SCAN, half a hole": 529.41, "LAK, whole hole": 529.79}, "most": {"r²SCAN, whole hole": 532.19, "r²SCAN, half a hole": 532.06, "LAK, whole hole": 532.19}, "mean_by_the_atom's_neighbours,_or_for_a_hydroxyl's_H_by_its_O's": {"In2Ga (10 values)": {"r²SCAN, whole hole": 531.46, "r²SCAN, half a hole": 531.31, "LAK, whole hole": 531.43}, "In2Ga2 (3 values)": {"r²SCAN, whole hole": 531.65, "r²SCAN, half a hole": 531.34, "LAK, whole hole": 531.61}, "In3 (4 values)": {"r²SCAN, whole hole": 530.83, "r²SCAN, half a hole": 530.56, "LAK, whole hole": 530.77}, "In3Ga (3 values)": {"r²SCAN, whole hole": 531.69, "r²SCAN, half a hole": 531.45, "LAK, whole hole": 531.67}, "In4 (5 values)": {"r²SCAN, whole hole": 531.18, "r²SCAN, half a hole": 530.89, "LAK, whole hole": 531.13}, "InGa2 (3 values)": {"r²SCAN, whole hole": 531.83, "r²SCAN, half a hole": 531.71, "LAK, whole hole": 531.81}}}, "the mean energy of the most changed O within 4 Å at charge +2, in eV": {"values": 35, "how_many_of_those_are_of_a_form_that": {"leaves a lasting rearrangement of the film": 14, "lies over another that a wider search found at its site": 8, "relaxes to another structure in HSE06": 2}, "mean": {"r²SCAN, whole hole": 538.31, "r²SCAN, half a hole": 538.47, "LAK, whole hole": 538.29}, "standard_deviation": {"r²SCAN, whole hole": 0.29, "r²SCAN, half a hole": 0.35, "LAK, whole hole": 0.3}, "least": {"r²SCAN, whole hole": 537.72, "r²SCAN, half a hole": 537.73, "LAK, whole hole": 537.69}, "most": {"r²SCAN, whole hole": 539.06, "r²SCAN, half a hole": 539.25, "LAK, whole hole": 539.02}, "mean_by_the_atom's_neighbours,_or_for_a_hydroxyl's_H_by_its_O's": {"In2Ga (7 values)": {"r²SCAN, whole hole": 538.51, "r²SCAN, half a hole": 538.73, "LAK, whole hole": 538.48}, "In2Ga2 (6 values)": {"r²SCAN, whole hole": 538.47, "r²SCAN, half a hole": 538.72, "LAK, whole hole": 538.46}, "In3 (6 values)": {"r²SCAN, whole hole": 538.3, "r²SCAN, half a hole": 538.39, "LAK, whole hole": 538.27}, "In3Ga (6 values)": {"r²SCAN, whole hole": 538.25, "r²SCAN, half a hole": 538.44, "LAK, whole hole": 538.23}, "In4 (8 values)": {"r²SCAN, whole hole": 538.06, "r²SCAN, half a hole": 538.11, "LAK, whole hole": 538.04}}}, "the mean energy of the most changed O within 4 Å at charge 0, in eV": {"values": 28, "how_many_of_those_are_of_a_form_that": {"is shallow in r²SCAN, and may ionise in a larger cell": 12, "leaves a lasting rearrangement of the film": 2, "relaxes to another structure in HSE06": 2}, "mean": {"r²SCAN, whole hole": 538.32, "r²SCAN, half a hole": 538.41, "LAK, whole hole": 538.31}, "standard_deviation": {"r²SCAN, whole hole": 0.35, "r²SCAN, half a hole": 0.44}, "least": {"r²SCAN, whole hole": 537.62, "r²SCAN, half a hole": 537.65, "LAK, whole hole": 537.62}, "most": {"r²SCAN, whole hole": 539.17, "r²SCAN, half a hole": 539.35, "LAK, whole hole": 539.16}, "mean_by_the_atom's_neighbours,_or_for_a_hydroxyl's_H_by_its_O's": {"In2Ga (10 values)": {"r²SCAN, whole hole": 538.35, "r²SCAN, half a hole": 538.5, "LAK, whole hole": 538.34}, "In2Ga2 (3 values)": {"r²SCAN, whole hole": 538.55, "r²SCAN, half a hole": 538.7, "LAK, whole hole": 538.54}, "In3 (4 values)": {"r²SCAN, whole hole": 538.21, "r²SCAN, half a hole": 538.15, "LAK, whole hole": 538.18}, "In3Ga (3 values)": {"r²SCAN, whole hole": 538.15, "r²SCAN, half a hole": 538.21, "LAK, whole hole": 538.15}, "In4 (5 values)": {"r²SCAN, whole hole": 538.0, "r²SCAN, half a hole": 537.97, "LAK, whole hole": 537.99}, "InGa2 (3 values)": {"r²SCAN, whole hole": 538.89, "r²SCAN, half a hole": 539.13, "LAK, whole hole": 538.89}}}}